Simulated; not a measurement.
{"formula": "AuGeP", "space_group": "C2", "property": "electric field gradients and quadrupole couplings", "method": {"name": "r²SCAN", "program": "dft", "known_error": "These runs use's own PAW data, which differ from the ground state's."}, "notes": ["The gradients are for atoms at rest. Vzz is the tensor's principal value of largest size. A coupling is the size of eQVzz/h, for the isotope's tabulated quadrupole moment Q (Stone, IAEA, INDC(NDS)-0833, 2021).", "Spin–orbit coupling is left out, which can move the gradients at and beside Au. In our tests it moved some heavy elements' by next to nothing, and Bi's in Bi₂Se₃ by over half."], "caution": "The crystal's structure or ground state is in some doubt; see the notes after the results.", "structure": {"cell": {"a": 7.347, "b": 6.091, "c": 6.162, "beta": 119.51}, "sites": [["Au", "4c", 0.2456, 0, 0.2577], ["Ge", "4c", 0.1901, 0.381, 0.0845], ["P", "4c", 0.1723, 0.1295, 0.579]], "relaxed_in": "r²SCAN", "starting_structure": "a guess, made by putting other elements into another crystal's structure, and relaxing or resizing it with learned potentials"}, "values": {"sites": {"Au": {"Vzz_1e21_V_per_m2": 49.7, "asymmetry": 0.1, "Vzz_axis": "at 86° to its shortest bond (to P)", "isotope": "197Au", "quadrupole_coupling_size_MHz": 657, "highest_NQR_line_MHz": 329}, "Ge": {"Vzz_1e21_V_per_m2": 5.31, "asymmetry": 0.05, "isotope": "73Ge", "quadrupole_coupling_size_MHz": 25.2, "highest_NQR_line_MHz": 4.2}, "P": {"Vzz_1e21_V_per_m2": 4.38, "asymmetry": 0.4}}}, "ground_state": {"method": "r²SCAN", "program": "dft", "energy_above_hull_meV_per_atom": 35, "magnetic_order": "none"}, "notes_on_the_results": {"notes": ["Among the atoms of Au, Vzz lies along 2 different directions.", "By Löwdin's projections in the DFT code, Au's d orbitals hold 9.51 electrons, and dxy + dx²−y² − (dxz + dyz)/2 − dz² is −0.29, with z along the axis of Vzz. These counts move charge from anions to cations, so they compare only between sites with like neighbours, and to about 0.03 electron. A positive imbalance makes Vzz more positive, but uneven p orbitals, which aren't counted, often outweigh it.", "The gradient at Au is less sure than the known error says. Those of linear gold(I) were 11 to 38% too small, and those of square-planar gold(III) up to 1.9 mm/s off, most of all where the measured one is near zero.", "The remaining notes are on the crystal's structure and ground state.", "The crystal lies 35 meV per atom above another structure of this formula, one from our own calculations in space group Cc.", "In r²SCAN, a gap as narrow as this crystal's is often half the real one, or less."]}, "run_times": {"this_property": ["r²SCAN single point with electric field gradients (6 atoms, 324 k-points): 15 s on 4 vCPUs (Intel Xeon).", "r²SCAN single point (6 atoms, 324 k-points): 19 s on 4 vCPUs (AMD EPYC).", "Together these used 2.3 vCPU-minutes."]}}